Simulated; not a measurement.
{"formula": "TmRuSi", "space_group": "Pnma", "property": "electric field gradients and quadrupole couplings", "method": {"name": "r²SCAN", "program": "our DFT code", "known_error": "In our tests on 74 crystals, 83 quadrupole couplings of various elements lay typically 10% from the measured ones, and within 25% four times in five, though small ones can be far off."}, "notes": ["The gradients are for atoms at rest. Vzz is the tensor's principal value of largest size. A coupling is the size of eQVzz/h, for the isotope's tabulated quadrupole moment Q (Stone, IAEA, INDC(NDS)-0833, 2021).", "In our tests on five metals of lanthanides with 4f in the core, each relaxed in both codes, our DFT code's and VASP's gradients at atoms other than the lanthanide and Pt differed by up to a quarter, and small ones and their asymmetries by more.", "Any hyperfine field from the 4f moments of Tm is left out.", "The remaining notes are on the crystal's structure and ground state.", "Tm is calculated as trivalent, with its 4f electrons held in the core, so their moment and levels are left out. Its PAW file is pslibrary's, regenerated with an added f projector that was set by agreement with VASP."], "caution": "Some of these results are doubtful; see the notes after them.", "values": {"sites": {"Tm": {"Vzz_1e21_V_per_m2": null}, "Ru": {"Vzz_1e21_V_per_m2": 5.9, "asymmetry": 0.28, "Vzz_axis": "at 20° to its shortest bond (to Si)", "isotope": "101Ru", "quadrupole_coupling_size_MHz": 65.6, "highest_NQR_line_MHz": 19.4}, "Si": {"Vzz_1e21_V_per_m2": 2.25, "asymmetry": 0.26}}}, "structure": {"cell": {"a": 6.885, "b": 4.275, "c": 7.028}, "sites": [["Tm", "4c", 0.0129, 0.25, 0.1884], ["Ru", "4c", 0.3458, 0.25, 0.9347], ["Si", "4c", 0.1972, 0.25, 0.6066]], "relaxed_in": "r²SCAN", "starting_structure": "a calculated one from the Materials Project"}, "ground_state": {"method": "r²SCAN", "program": "our DFT code", "energy_above_hull_meV_per_atom": 0, "magnetic_order_without_4f_moments": "none"}, "notes_on_the_results": {"notes": ["In 10²¹ V/m², Vzz comes out as +7.55 (asymmetry 0.81) at Tm. That isn't given as a value, since the 4f electrons are frozen as a round shell, which leaves out their own gradient.", "By Löwdin's projections, Ru's d orbitals hold 7.53 electrons, and dxy + dx²−y² − (dxz + dyz)/2 − dz² is +0.06, with z along the axis of Vzz. These counts move charge from anions to cations, so they compare only between sites with like neighbours, and to about 0.03 electron. A positive imbalance makes Vzz more positive, but uneven p orbitals, which aren't counted, often outweigh it.", "At Si, a coarser mesh of k-points may change the gradient by up to a quarter, or by 0.04 × 10²¹ V/m² where it is small.", "Where the asymmetry is near 1, Vzz's sign and axis say little.", "The remaining notes are on the crystal's structure and ground state.", "Learned potentials relaxed some other structures of this formula and put them higher, and DFT didn't calculate them, so one may still be lower."]}, "run_times": {"this_property": ["Our DFT code, r²SCAN single point with electric field gradients (12 atoms, 924 k-points): 12 s on 16 vCPUs (AMD EPYC).", "Our DFT code, r²SCAN single point with electric field gradients (12 atoms, 400 k-points): 25 s on 4 vCPUs (AMD EPYC).", "Our DFT code, r²SCAN single point (12 atoms, 400 k-points): 31 s on 4 vCPUs (AMD EPYC).", "Together these used 6.9 vCPU-minutes."]}}